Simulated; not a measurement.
{"formula": "Mg6Pt5Au", "space_group": "Cmmm", "property": "relaxed structure and formation energy", "method": {"name": "r²SCAN", "program": "our DFT code", "known_error": "On alloys and other crystals with few anions or none in our tests, it missed measured formation enthalpies by 0.05 eV per atom and volumes by 1.5% on average. Its competing phases and elements may have used any of our builds. Put on one zero, their energies agreed within 0.13 meV per atom in nine of ten, but about one magnetic run in fifty ended in another state."}, "notes": ["DFT took every step of the relaxation. No distortion of lower symmetry was looked for, except any that an order of spins or orbitals brings, so the crystal may be unstable against one.", "The values with spin–orbit coupling rest on a further run, with no atom moved. All the others leave it out. In our tests on six compounds, our DFT code and VASP differed by 0.01 eV per atom on average in the coupling's effect on the formation energy.", "The hull is built from a list of measured and predicted phases of these elements, in the same method. Most of those were relaxed by a learned potential and then loosely by DFT, which in a few left the potential's cell as it was.", "In our tests the cohesive energies of 22 transition metals missed by 0.4 eV per atom on average, and a compound carries its elements' errors in proportion.", "The states at the Fermi level are averaged over about 0.1 eV.", "A label such as Mg1 counts that element's sites, in the structure's order.", "The formation energy is relative to hcp Mg, fcc Pt and fcc Au.", "Our list of phases has no other structure of this formula, so none was compared."], "caution": "Some of these results are doubtful; see the notes after them.", "structure": {"cell": {"a": 4.195, "b": 12.58, "c": 7.155}, "sites": [["Mg", "4k", 0, 0, 0.2423], ["Mg", "8n", 0, 0.3313, 0.2452], ["Pt", "2b", 0.5, 0, 0], ["Pt", "4i", 0, 0.1663, 0], ["Pt", "4j", 0, 0.167, 0.5], ["Au", "2c", 0.5, 0, 0.5]], "relaxed_in": "r²SCAN", "before_relaxation": {"source": "a calculated one from the Alexandria database", "space_group": "P2/m", "cell": {"a": 4.486, "b": 6.475, "c": 6.889, "beta": 103.41}, "sites": [["Mg", "2i", 0, 0.2438, 0], ["Mg", "4o", 0.3282, 0.246, 0.661], ["Pt", "1d", 0.5, 0, 0], ["Pt", "2m", 0.1678, 0, 0.3306], ["Pt", "2n", 0.1672, 0.5, 0.3322], ["Au", "1e", 0.5, 0.5, 0]]}}, "values": {"formation_energy_eV_per_atom": -0.852, "energy_above_hull_meV_per_atom": 10, "cohesive_energy_eV_per_atom": 4.36, "band_gap_eV": 0.0, "states_at_fermi_level_per_eV_per_atom": 0.22, "unenhanced_sommerfeld_coefficient_mJ_per_K2_per_mol_of_atoms": 0.52, "density_g_per_cm3": 11.59, "volume_Å3_per_atom": 15.73, "magnetic_order": "none", "formation_energy_with_spin_orbit_eV_per_atom": -0.824, "band_gap_with_spin_orbit_eV": 0.0, "states_at_fermi_level_with_spin_orbit_per_eV_per_atom": 0.23, "dimensions_of_bonding": 3, "is_polar": false, "nearest_neighbours_Å": {"Mg–Pt": 2.72, "Mg–Au": 2.79}, "neighbours": {"Mg1": "6 Pt (4 at 2.72 and 2 at 2.80 Å), 2 Au at 2.79 Å and 4 Mg at 2.98 Å [cuboctahedron]", "Mg2": "7 Pt at 2.72 to 2.78 Å, 1 Au at 2.80 Å and 4 Mg (2 at 2.93 and 2 at 2.98 Å) [cuboctahedron]", "Pt1": "8 Mg (4 at 2.72 and 4 at 2.75 Å) and 4 Pt at 2.96 Å [cuboctahedron]", "Pt2": "8 Mg (4 at 2.72 and 4 at 2.73 Å) and 4 Pt (2 at 2.96 and 2 at 2.97 Å) [cuboctahedron]", "Pt3": "8 Mg (2 at 2.76, 4 at 2.78 and 2 at 2.80 Å), 2 Pt at 2.96 Å and 2 Au at 2.97 Å [cuboctahedron]", "Au": "8 Mg (4 at 2.79 and 4 at 2.80 Å) and 4 Pt at 2.97 Å [cuboctahedron]"}, "lowest_mixture_of_other_formulas": [{"formula": "MgPt", "space_group": "P4/mmm", "share_of_atoms": 0.833, "formation_energy_eV_per_atom": -0.912, "structure_is_by_analogy": true}, {"formula": "MgAu", "space_group": "Pm-3m", "share_of_atoms": 0.167, "formation_energy_eV_per_atom": -0.61, "structure_is_from": "the Materials Project"}], "energy_above_that_mixture_meV_per_atom": 10}, "notes_on_the_results": {"notes": ["The crystal's relaxation began in space group P2/m with 12 atoms in the primitive cell, and ended within 0.03 Å of the higher symmetry of space group Cmmm.", "Started from a learned potential's guess instead, DFT relaxes the crystal into another form, which isn't clearly lower.", "No lower state came from starting with parallel spins."]}, "run_times": {"relaxation_and_ground_state": ["The learned potential PET-MAD, first guess at the structure, which DFT may not use (12 atoms): 15 s on 4 vCPUs (AMD EPYC).", "Our DFT code, r²SCAN single point, 6 runs (12 atoms): from 12 s (162 k-points, light settings) to 26 s (162 k-points, spin-polarised, light settings) on 4 vCPUs (AMD EPYC), summing to 1.8 min.", "Our DFT code, r²SCAN single point, 4 runs (12 atoms): from 9 s (490 k-points) to 12 s (180 k-points, spin-polarised, light settings) on 16 vCPUs (AMD EPYC), summing to 42 s.", "Our DFT code, r²SCAN relaxation, 5 runs (12 atoms): from 7 s (90 k-points, 3 steps) to 15 s (480 k-points, 5 steps) on 16 vCPUs (AMD EPYC), summing to 62 s.", "Our DFT code, r²SCAN single point with band energies (12 atoms, 240 k-points, bands at 208 k-points): 12 s on 16 vCPUs (AMD EPYC).", "Our DFT code, r²SCAN single point with density of states (12 atoms, 96 k-points, 768-point k-mesh for the density of states): 10 s on 16 vCPUs (AMD EPYC).", "Our DFT code, r²SCAN+SOC single point with density of states (12 atoms, 96 k-points, 768-point k-mesh for the density of states): 19 s on 16 vCPUs (AMD EPYC).", "Together these used 47 vCPU-minutes."]}}